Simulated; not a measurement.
{"formula": "IrPtZn4Ge2", "space_group": "P-6m2", "property": "optical response and colour of a metal", "method": {"name": "r²SCAN", "program": "dft", "known_error": "In our tests on 21 metals, its reflectance near 633 nm missed the measured one by 4 percentage points in the median, but by 19 to 28 in copper, TiN and AuAl₂, and in an earlier test by 38 in VN."}, "notes": ["The spectrum is that of independent particles, without local fields or spin–orbit coupling. The free electrons' damping isn't calculated, but taken as 0.1 eV. The transitions between bands are smeared by 0.1 eV, and their lifetimes, which would smooth peaks and dips, are left out.", "A reflectance is a flat surface's at normal incidence, and the colour is that of its mirror reflection in daylight. They and ε are means over polarisations. The film is free-standing and has that mean ε, and the sunlight is AM1.5G. The sphere is far smaller than the wavelength, and a value for a range is a mean over photon energy.", "The lowest plasmon is taken as the first energy at which ε₁ rises through zero with an ε₂ under 2, or under 5 if that zero is sharp. The strongest peak of energy loss can lie far higher. Over 8 eV ε₁ often grazes zero, so the plasmon can be many eV wide, and another zero could have counted. Its energy hasn't been tested against measurement."], "structure": {"cell": {"a": 4.217, "c": 8.105}, "sites": [["Ir", "1a", 0, 0, 0], ["Pt", "1d", "1/3", "2/3", 0.5], ["Zn", "2g", 0, 0, 0.3208], ["Zn", "2h", "1/3", "2/3", 0.172], ["Ge", "1e", "2/3", "1/3", 0], ["Ge", "1f", "2/3", "1/3", 0.5]], "relaxed_in": "r²SCAN", "starting_structure": "a calculated one from the Open Quantum Materials Database"}, "values": {"unscreened_plasma_energy_of_free_electrons_eV": 4.58, "least_unscreened_plasma_energy_over_polarisations_eV": 1.58, "polarisation_of_plasmon_and_onset": "across c", "lowest_plasmon_eV": 16.94, "interband_onset_eV": null, "reflectance_percent": {"450 nm": 51, "550 nm": 50, "633 nm": 51, "650 nm": 50}, "permittivity_at_633_nm": {"ε1": 6.3, "ε2": 18}, "interband_ε2": {"0.5 eV": 42, "0.75 eV": 26, "1 eV": 17, "1.25 eV": 21, "1.5 eV": 18, "2 eV": 18, "3 eV": 14, "5 eV": 10}, "colour_CIELAB": {"L*": 76, "a*": 1, "b*": 0, "C*": 1}, "sunlight_absorbed_by_an_opaque_piece_percent": 47, "daylight_through_a_10_nm_film_percent": 25, "width_of_hyperbolic_range_eV": 0.0, "absorption_of_a_small_sphere_in_water_um2_per_um3": {"400 to 700 nm": 12, "700 to 1350 nm": 4.2}, "mean_interband_ε2_from_800_to_2500_nm": 23}, "ground_state": {"method": "r²SCAN", "program": "dft", "energy_above_hull_meV_per_atom": 54, "magnetic_order": "none"}, "notes_on_the_results": {"notes": ["The free electrons' plasma energy is 4.58 eV (5.5 across c and 1.6 along c). The plasmon is given for light polarised across c, where the crystal conducts best. That polarisation's ε₁ first rises through zero at 1.84 eV, but with an ε₂ of 21 that is too damped to count as a plasmon. The lowest zero that is sharp, or has little loss, is the plasmon at 16.94 eV.", "Up to 8 eV, the mean ε₂ of the transitions between bands has local peaks of 43 at 0.5 eV and 14 at 3.7 eV. For light polarised across c, the ε₂ of the transitions between bands is already over 1 at 0.3 eV, the lowest energy that is looked at, so no onset is given. A clear window, in which it stays under 1 just above the plasmon, is looked for only where the plasmon lies under 5 eV.", "At 633 nm, by axis, ε is 0.30 + 22i across c and 18 + 11i along c. Depending on the polarisation, it reflects 55% across c and 43% along c, a contrast of 12 points.", "The absorption of a small sphere of it in water has no strong, clear peak between 0.5 and 5 eV, but rises to 47 μm² per μm³ by 5 eV. The sphere's plasmon needs ε₁ near −3.5 and a small ε₂.", "From 2.70 eV to 4.62 eV, ε₁ is negative for one polarisation and positive for another, and that is the widest of several such stretches. But to count as hyperbolic it has to be larger in size than ε₂ in both, and no such range is 0.05 eV wide. Within that stretch it comes nearest at 3.24 eV, where ε is −5.2 + 12i across c and 14 + 8.2i along c."]}, "run_times": {"this_property": ["r²SCAN single point with independent-particle optics (8 atoms, 600 k-points, 105 bands, k·p interpolation between the k-points): 87 s on 4 vCPUs (Intel Xeon)."]}}